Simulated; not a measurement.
{"formula": "NiPtGeO6", "space_group": "P-31c", "property": "relaxed structure and formation energy", "method": {"name": "r²SCAN+U (U = 2.4 eV on Ni)", "program": "our DFT code", "known_error": "On oxides and halides with a U in our tests, it missed measured formation enthalpies by 0.03 eV per atom and volumes by 1% on average. Its competing phases and elements may have used any of our builds. Put on one zero, their energies agreed within 0.13 meV per atom in nine of ten, but about one magnetic run in fifty ended in another state."}, "notes": ["A learned potential took the relaxation's first steps, and DFT finished it. No distortion of lower symmetry was looked for, except any that an order of spins or orbitals brings, so the crystal may be unstable against one.", "The values with spin–orbit coupling rest on a further run, with no atom moved and the spins started along c. All the others leave it out. In our tests on six compounds, our DFT code and VASP differed by 0.01 eV per atom on average in the coupling's effect on the formation energy.", "The hull is built from a list of measured and predicted phases of these elements, in the same method. Most of those were relaxed by a learned potential and then loosely by DFT, which in a few left the potential's cell as it was.", "The energies of the metals with a U, and of O₂, F₂ and Cl₂, each have a shift that is fitted to measured formation enthalpies.", "The states at the Fermi level are averaged over about 0.1 eV.", "Our list of phases has no other structure of this formula, so none was compared.", "The magnetic orders were compared without spin–orbit coupling, which is strong on Pt, and can change which is lowest.", "r²SCAN+U can choose the wrong magnetic order, or give one to a crystal that really has none."], "caution": "Some of these results are doubtful; see the notes after them.", "values": {"formation_energy_eV_per_atom": -1.065, "energy_above_hull_meV_per_atom": 113, "band_gap_eV": 0.0, "states_at_fermi_level_per_eV_per_atom": 0.27, "unenhanced_sommerfeld_coefficient_mJ_per_K2_per_mol_of_atoms": 0.64, "density_g_per_cm3": 7.6, "volume_Å3_per_atom": 10.25, "magnetic_order": "ferromagnetic", "kind_of_order_is_decided_in_this_method": true, "net_moment_μB_per_formula_unit": 4.0, "formation_energy_with_spin_orbit_eV_per_atom": -1.077, "band_gap_with_spin_orbit_eV": 0.0, "states_at_fermi_level_with_spin_orbit_per_eV_per_atom": 0.32, "dimensions_of_bonding": 3, "is_polar": false, "nearest_neighbours_Å": {"Ge–O": 1.89, "Pt–O": 1.97, "Ni–O": 2.06}, "neighbours": {"Ni": "6 O at 2.06 Å [NiO₆ octahedron, angles 86 to 94°]", "Pt": "6 O at 1.97 Å [PtO₆ octahedron, angles 80 to 96°]", "Ge": "6 O at 1.89 Å [GeO₆ octahedron, angles 84 to 94°]", "O": "1 Ge at 1.89 Å, 1 Pt at 1.97 Å and 1 Ni at 2.06 Å"}, "shortest_distances_of_other_pairs_Å": {"Pt–Ge": 2.9, "Ni–Pt": 3.59, "Ni–Ge": 3.59}, "lowest_mixture_of_other_formulas": [{"formula": "Ni2GeO4", "space_group": "Fd-3m", "share_of_atoms": 0.389, "formation_energy_eV_per_atom": -1.587, "structure_is_from": "the Materials Project"}, {"formula": "PtO2", "space_group": "Pnnm", "share_of_atoms": 0.333, "formation_energy_eV_per_atom": -0.724, "structure_is_from": "the Materials Project"}, {"formula": "GeO2", "space_group": "P4_2/mnm", "share_of_atoms": 0.167, "formation_energy_eV_per_atom": -1.917, "structure_is_from": "the Materials Project"}, {"formula": "O2", "share_of_atoms": 0.111}], "energy_above_that_mixture_meV_per_atom": 113}, "structure": {"cell": {"a": 5.021, "c": 8.45}, "sites": [["Ni", "2b", 0, 0, 0], ["Pt", "2c", "1/3", "2/3", 0.25], ["Ge", "2d", "2/3", "1/3", 0.25], ["O", "12i", 0.0121, 0.353, 0.6309]], "relaxed_in": "r²SCAN+U (U = 2.4 eV on Ni)", "before_relaxation": {"source": "a calculated one from the Alexandria database", "space_group": "P-31c", "cell": {"a": 5.073, "c": 8.629}, "sites": [["Ni", "2b", 0, 0, 0], ["Pt", "2c", "1/3", "2/3", 0.25], ["Ge", "2d", "2/3", "1/3", 0.25], ["O", "12i", 0.0102, 0.3551, 0.6301]]}}, "notes_on_the_results": {"notes": ["Through its 6 O, Ni shares corners with 6 Pt and 6 Ge. Through its 6 O, Pt shares edges with 3 Ge, and corners with 6 Ni. Through its 6 O, Ge shares edges with 3 Pt, and corners with 6 Ni.", "The formation energy is relative to Ni's fitted energy, fcc Pt, diamond Ge and O₂'s fitted energy.", "The Ni ions lie on a symmetry axis and, by a rough count from the net moment, may have their d level partly filled. Uniform strains that split it led to no clearly lower state, but no run started from a Jahn–Teller distortion that alternates from ion to ion. So r²SCAN+U could have missed a gap that needs such a distortion, or an order of the orbitals or charges.", "Occupations of the d shells' natural orbitals, out of 1 for each spin, with U = 2.4 eV on Ni: Ni, majority 1.00 × 3, 0.99 × 2 and minority 0.97 × 3, 0.14 × 2.", "The electrons with a U may settle in several states, and this is the lowest that a search found in this cell.", "Its electrons could fill whole bands, but these overlap the next by at least 0.76 eV.", "The crystal comes out as a metal with its U, which suits insulators: a U favours moments, and an order of charges or orbitals that would open a gap can be missed."]}, "run_times": {"relaxation_and_ground_state": ["The learned potential PET-OMat, first guess at the structure, which DFT may not use (18 atoms): 11 s on 4 vCPUs (AMD EPYC).", "Our DFT code, r²SCAN+U single point, 10 runs (18 atoms): from 9 s (48 k-points, spin-polarised, light settings) to 35 s (196 k-points, spin-polarised, light settings) on 4 vCPUs (AMD EPYC), summing to 3.3 min.", "Our DFT code, r²SCAN+U single point, 15 runs (spin-polarised): from 10 s (18 atoms, 196 k-points, light settings) to 46 s (18 atoms, 600 k-points) on 16 vCPUs (AMD EPYC), summing to 6.4 min.", "Our DFT code, r²SCAN+U search for the lowest filling of the orbitals, 2 runs (18 atoms, 18 k-points, spin-polarised, light settings): 24 to 53 s each on 4 vCPUs (AMD EPYC).", "Our DFT code, r²SCAN+U relaxation, 5 runs (18 atoms, 320 k-points, spin-polarised, 6 steps): 21 to 48 s each on 16 vCPUs (AMD EPYC), summing to 2.8 min.", "Our DFT code, r²SCAN+U single point with band energies, 3 runs (18 atoms, 600 k-points, spin-polarised): from 22 s (bands at 12 k-points) to 32 s (bands at 151 k-points) on 16 vCPUs (AMD EPYC), summing to 82 s.", "Our DFT code, r²SCAN+U single point with density of states (18 atoms, 144 k-points, 1,152-point k-mesh for the density of states, spin-polarised): 20 s on 16 vCPUs (AMD EPYC).", "Our DFT code, r²SCAN+U+SOC single point with density of states (18 atoms, 144 k-points, 1,152-point k-mesh for the density of states): 2.8 min on 16 vCPUs (AMD EPYC).", "Together these used 4.0 vCPU-hours."]}}